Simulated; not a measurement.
{"formula": "TiNbPt2", "space_group": "Cmmm", "property": "electric field gradients and quadrupole couplings", "method": {"name": "r²SCAN", "program": "dft", "known_error": "These runs use the DFT code's usual PAW data, as the ground state did."}, "notes": ["The gradients are for atoms at rest. Vzz is the tensor's principal value of largest size. A coupling is the size of eQVzz/h, for the isotope's tabulated quadrupole moment Q (Stone, IAEA, INDC(NDS)-0833, 2021).", "Spin–orbit coupling is left out, which can move the gradients at and beside Pt. In our tests it moved some heavy elements' by next to nothing, and Bi's in Bi₂Se₃ by over half.", "We haven't compared a gradient at Pt with measurement, so the known error doesn't cover it.", "The remaining notes are on the crystal's structure and ground state.", "r²SCAN can give a metal moments that are too large, or that the real one lacks, and can choose the wrong order."], "caution": "Some of these results are doubtful; see the notes after them.", "values": {"sites": {"Ti": {"Vzz_1e21_V_per_m2": -1.55, "asymmetry": 0.26, "isotope": "49Ti", "quadrupole_coupling_size_MHz": 9.27, "highest_NQR_line_MHz": 1.97}, "Nb": {"Vzz_1e21_V_per_m2": 2.1, "asymmetry": 0.82, "isotope": "93Nb", "quadrupole_coupling_size_MHz": 16.3, "highest_NQR_line_MHz": 2.56}, "Pt": {"Vzz_1e21_V_per_m2": -10.5, "asymmetry": 0.05, "Vzz_axis": "at 81° to its shortest bond (to Pt)"}}}, "structure": {"cell": {"a": 5.6, "b": 8.035, "c": 2.805}, "sites": [["Ti", "2a", 0, 0, 0], ["Nb", "2b", 0.5, 0, 0], ["Pt", "4f", 0.25, 0.25, 0.5]], "relaxed_in": "r²SCAN", "starting_structure": "a calculated one from the Alexandria database"}, "ground_state": {"method": "r²SCAN", "program": "dft", "energy_above_hull_meV_per_atom": 31, "magnetic_order": "antiferromagnetic"}, "notes_on_the_results": {"notes": ["Among the atoms of Pt, Vzz lies along 2 different directions.", "By Löwdin's projections in the DFT code, Pt's d orbitals hold 8.86 electrons, and dxy + dx²−y² − (dxz + dyz)/2 − dz² is +0.01, with z along the axis of Vzz. These counts move charge from anions to cations, so they compare only between sites with like neighbours, and to about 0.03 electron. A positive imbalance makes Vzz more positive, but uneven p orbitals, which aren't counted, often outweigh it.", "The gradient at Pt is what is left of large parts that cancel.", "At Ti and Nb, a coarser mesh of k-points may change the gradient by up to a quarter, or by 0.04 × 10²¹ V/m² where it is small.", "The gradients are those of the magnetic state, whose order, uneven filling of the orbitals or slight distortion can give a site a gradient or an asymmetry that the structure's symmetry forbids. Where it makes a site's atoms differ, the largest is given. Vzz runs from −10.5 to −10.1 at Pt. An NQR line leaves out the hyperfine field of that order, which would split it.", "Where the asymmetry is near 1, Vzz's sign and axis say little."]}, "run_times": {"this_property": ["r²SCAN single point with electric field gradients (8 atoms, 3,264 k-points, spin-polarised): 2.0 min on 16 vCPUs (Intel Xeon).", "r²SCAN single point with electric field gradients on a coarser k-mesh as a check (8 atoms, 1,560 k-points, spin-polarised): 70 s on 16 vCPUs (Intel Xeon).", "r²SCAN single point (8 atoms, 1,728 k-points, spin-polarised): 50 s on 16 vCPUs (AMD EPYC).", "Together these used 63 vCPU-minutes."]}}